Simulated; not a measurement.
{"formula": "PbS", "space_group": "Fm-3m", "property": "a dopant's or impurity's charge states, levels and formation energy", "of": {"defect": "Cl on S's site"}, "series": ["Guests on S's site in PbS (Fm-3m)", "Cl on S's site in different crystals"], "results": {"r²SCAN+rVV10": {"method": {"name": "r²SCAN+rVV10 supercell at one k-point, searched from several starting structures in PBEsol, corrected for its size, and set against HSE06's band edges, with the energies of the states that are stable or nearly so from a larger supercell of 128 atoms at four k-points", "program": "VASP 6.6.1 for the supercells and the alignment of the band edges, and our DFT code for the host's permittivities, gap in HSE06 and competing phases, with our own scripts for the search, the relaxations and the size correction", "known_error": "As it's run here, 16 levels of single donors were 0.12 eV from measured ones on average, or 39% of their mean depth. It gave no value for 4 more, which may be the harder ones. For impurities of all sorts it missed our pass mark in Ge, since it lacked over a fifth of the levels and it often mistook the change from one guest to another: 29 levels were 24% of the gap off on average, and mostly too high. The tests of the method as it's run here weren't blind: the calculation, and our rules for which values count, were refined after results on those cases had been seen, though nothing was fitted to them. With earlier builds and no larger supercell, a blind test missed our pass mark on 20 donors, whose depths were 0.15 eV from measured ones on average (75% of the mean depth). Formation energies were checked only for 8 interstitial 3d metals in Si, and were 0.43 eV (16%) from measured ones on average, and mostly too low.", "formation_energies": "They are VASP's, all shifted by under 0.01 eV, which is our DFT code's difference from it on single points at a charge of +1, each with its own elements. That is because VASP's PAW files here are lighter."}, "values": {"host_band_gap_in_HSE06_eV": 0.8, "stable_charges": [1, 0], "further_charges_may_be_stable": true, "transition_levels": [{"charges": "+1/0", "rests_on": "a hydrogen-like model with r²SCAN's band mass", "above_valence_band_eV": 0.8, "below_conduction_band_eV": 0.0, "kind": "shallow donor"}], "formation_energy_with_fermi_level_at_valence_band_top_eV": {"+1": -0.41, "0": 0.4}, "formation_energy_with_fermi_level_in_mid_gap_eV": 0.0, "growth_for_these_energies": {"favours_the_defect": "most", "chemical_potentials_from_elements_at_0_K_eV": {"Cl": -2.19, "S": -1.34}, "in_equilibrium_with": ["elemental Pb", "solid PbCl₂ from the Materials Project"]}}, "bader_charges": {"method": "Bader's partition of r²SCAN+rVV10's density in our DFT code, on VASP's structures and spins, in units of e. They are usually much smaller than formal charges.", "by_the_cell's_charge": {"+1": {"guest": -0.72, "atom_that_it_replaces": -1.06, "nearest_neighbours": [{"element": "Pb", "count": 6, "mean_charge": 1.09, "in_the_perfect_crystal": 1.06}]}}}, "second_code": {"method": "Our DFT code repeated the stable states in r²SCAN+rVV10 as single points on VASP's structures and spins, with its own PAW files and its own energies of the elements. It then searched each for a lower electronic state, with the spin free and the atoms held. The structures, the band edges, any change in a larger supercell and any hydrogen-like estimate are taken from the first calculation, so those aren't checked.", "formation_energy_from_the_elements_in_mid_gap": {"VASP_eV": -0.86, "dft_eV": -0.86, "difference_as_percent": 0.1}, "search_by_charge": {"+1": "It found no state more than 0.05 eV lower."}}}, "HSE06": {"method": {"name": "HSE06 supercell at one k-point, with the atoms relaxed from where r²SCAN+rVV10 left them after a search in PBEsol, and corrected for its size, with r²SCAN+rVV10's changes of energy in a larger supercell of 128 atoms at four k-points", "program": "Our DFT code, after the semilocal runs in VASP 6.6.1, with our own scripts for the search, the relaxations and the size correction", "known_error": "As it's run here, 19 levels of single donors were 0.10 eV from measured ones on average, or 32% of their mean depth. It gave no value for 1 more, which may be the harder ones. For impurities of all sorts it missed our pass mark in Ge, since it lacked over a fifth of the levels and it often mistook the change from one guest to another: 30 levels were 24% of the gap off on average, and mostly too high. The tests of the method as it's run here weren't blind: the calculation, and our rules for which values count, were refined after results on those cases had been seen, though nothing was fitted to them. With an earlier build of VASP, no larger supercell and the atoms held, a blind test missed our pass mark on 20 donors, whose depths were 0.13 eV from measured ones on average (59% of the mean depth)."}, "values": {"host_band_gap_eV": 0.8, "stable_charges": [1, 0], "further_charges_may_be_stable": true, "transition_levels": [{"charges": "+1/0", "rests_on": "a hydrogen-like model with r²SCAN's band mass", "above_valence_band_eV": 0.8, "below_conduction_band_eV": 0.0, "kind": "shallow donor"}]}}, "DD-RSH-CAM": {"method": {"name": "DD-RSH-CAM supercell at one k-point, with the atoms relaxed from where r²SCAN+rVV10 left them after a search in PBEsol, and corrected for its size, with r²SCAN+rVV10's changes of energy in a larger supercell of 128 atoms at four k-points", "program": "Our DFT code, after the semilocal runs in VASP 6.6.1, with our own scripts for the search, the relaxations and the size correction", "known_error": "As it's run here, 20 levels of single donors were 0.15 eV from measured ones on average, or 50% of their mean depth, and mostly too deep. For impurities of all sorts it missed our pass mark in Ge, since it lacked over a fifth of the levels and it often mistook the change from one guest to another: 30 levels were 23% of the gap off on average, and mostly too high. The tests of the method as it's run here weren't blind: the calculation, and our rules for which values count, were refined after results on those cases had been seen, though nothing was fitted to them. With an earlier build of VASP, no larger supercell and the atoms held, a blind test missed our pass mark on 17 donors, whose depths were 0.19 eV from measured ones on average (79% of the mean depth)."}, "values": {"host_band_gap_eV": 0.59, "stable_charges": [1, 0], "further_charges_may_be_stable": true, "transition_levels": [{"charges": "+1/0", "rests_on": "a hydrogen-like model with r²SCAN's band mass", "above_valence_band_eV": 0.59, "below_conduction_band_eV": 0.0, "kind": "shallow donor"}]}}}, "agreement": "The functionals r²SCAN+rVV10, HSE06 and DD-RSH-CAM agree that this defect can turn positive (a donor level), and that it is stable at a charge of +1 and 0. A level counts here however deep it is, and needn't dope the crystal. Further charges may be stable in each. The one level that can be compared is (+1/0): r²SCAN+rVV10, HSE06 and DD-RSH-CAM make it shallow by the same hydrogen-like model, and differ by under 1% of the gap. These results aren't independent: the hybrids start from r²SCAN+rVV10's structures and spins, or from each other's, and try no other charge, and r²SCAN+rVV10 takes HSE06's band edges.", "formation_energy_from_the_elements_in_mid_gap": {"about": "The guest comes from its element at 0 K, and any atom that it replaces returns to its own, so no compound limits their chemical potentials. The Fermi level is in the middle of HSE06's gap, and each method has its own lowest charge there. The elements have r²SCAN's structures and magnetic orders in each method, but for weak moments and moves worth under 0.05 eV, and any change that r²SCAN found in a larger supercell is added in each. Unless it's noted otherwise, the r²SCAN and rev-vdW-DF2 values are VASP's, shifted by our DFT code's difference from it on single points in r²SCAN. The HSE06 value comes from the same code and supercells as its levels, with no dispersion forces. The rev-vdW-DF2 value comes from single points in VASP on r²SCAN's structures and spins, at each charge within 0.5 eV of the lowest in r²SCAN. HSE06's and rev-vdW-DF2's formation energies haven't been checked against measurements.", "r²SCAN+rVV10": {"program": "VASP, shifted towards our DFT code", "charge": 1, "energy_eV": -0.86}, "HSE06": {"program": "our DFT code", "charge": 1, "energy_eV": -0.72, "by_charge_with_fermi_level_at_valence_band_top_eV": {"+1": -1.12}}, "rev-vdW-DF2": {"program": "VASP, shifted towards our DFT code", "charge": 1, "energy_eV": -0.74}, "agreement": {"on_the_sign": "they agree", "spread_eV": 0.14, "spread_as_percent_of_the_mean_size": 18}}, "explaining_quantities": {"about": "These are for the first supercell, and the charges that came out stable, except those whose energy is only an estimate. Each functional relaxes from the last one's structure, and stops once it's predicted to gain under 8 meV more (16 in r²SCAN, after its first step), so distances may be a few hundredths of an Å off its own minimum, or still the last one's. One k-point can split bonds that should be equal, by as much as 6% for a soft centre in a narrow gap, and so a splitting of that size doesn't show a real distortion. A guest's move off its site may be false too. Orbitals are Kohn–Sham ones at the supercell's one k-point, which misses the band edges, and count from that functional's own valence-band top with no correction for the cell's charge, so they aren't transition levels. The nearest atoms needn't all be bonded.", "host_band_edges_on_r²SCAN+rVV10's_structure_with_the_mean_potentials_aligned": {"r²SCAN+rVV10": {"valence_band_top_eV": 0.0, "conduction_band_bottom_eV": 0.6}, "HSE06": {"valence_band_top_eV": -0.15, "conduction_band_bottom_eV": 0.66}}, "host_static_permittivity_in_r²SCAN_principal_values": [217.1, 217.1, 217.1], "r²SCAN+rVV10": {"moments_and_shares": "within VASP's atomic spheres", "nearest_atoms_of_the_replaced_atom_Å": {"Pb": [2.97, 2.97, 2.97, 2.97, 2.97, 2.97]}, "by_charge": {"+1": {"nearest_atoms_Å": {"Pb": [3.1, 3.1, 3.11, 3.11, 3.11, 3.11]}, "guest_off_its_site_Å": 0.01, "largest_move_of_a_host_atom_Å": 0.15, "the_cell's_moment_μB": 0, "highest_filled_orbital": {"eV": -0.38, "percent_on_the_guest": 0}, "lowest_empty_orbital": {"eV": 0.88, "percent_on_the_guest": 1}}}}, "HSE06": {"moments_and_shares": "Hirshfeld's and Voronoi's, in our DFT code", "nearest_atoms_of_the_replaced_atom_Å": {"Pb": [2.97, 2.97, 2.97, 2.97, 2.97, 2.97]}, "by_charge": {"+1": {"nearest_atoms_Å": {"Pb": [3.12, 3.12, 3.12, 3.13, 3.13, 3.13]}, "guest_off_its_site_Å": 0.0, "largest_move_of_a_host_atom_Å": 0.16, "the_cell's_moment_μB": 0, "highest_filled_orbital": {"eV": -0.44, "percent_on_the_guest": 0}, "lowest_empty_orbital": {"eV": 1.13, "percent_on_the_guest": 2}}}}, "DD-RSH-CAM": {"moments_and_shares": "Hirshfeld's and Voronoi's, in our DFT code", "nearest_atoms_of_the_replaced_atom_Å": {"Pb": [2.97, 2.97, 2.97, 2.97, 2.97, 2.97]}, "by_charge": {"+1": {"nearest_atoms_Å": {"Pb": [3.12, 3.12, 3.12, 3.12, 3.12, 3.12]}, "guest_off_its_site_Å": 0.0, "largest_move_of_a_host_atom_Å": 0.15, "the_cell's_moment_μB": 0, "highest_filled_orbital": {"eV": -0.47, "percent_on_the_guest": 0}, "lowest_empty_orbital": {"eV": 0.93, "percent_on_the_guest": 2}}}}}, "structure": {"host": {"relaxed_in": "r²SCAN+rVV10", "relaxed_by": "our DFT code", "cell": {"a": 5.942}, "sites": [["Pb", "4a", 0, 0, 0], ["S", "4b", 0.5, 0.5, 0.5]], "starting_structure": "a measured one from the Crystallography Open Database"}, "defect_in_r²SCAN+rVV10": {"supercell_vectors_Å": [[8.913, 0.0, -8.913], [0.0, 8.913, -8.913], [8.913, 8.913, 0.0]], "the_16_nearest_atoms_from_the_guest_by_charge_Å": {"+1": [["Pb", 0.0, -3.1, 0.0], ["Pb", 0.01, 3.1, 0.0], ["Pb", 0.0, 0.0, 3.11], ["Pb", 0.0, 0.0, -3.11], ["Pb", -3.11, 0.0, 0.0], ["Pb", 3.11, 0.01, 0.0], ["S", -2.96, 0.01, 2.96], ["S", -2.95, -2.96, 0.0], ["S", -2.95, 2.97, 0.0], ["S", 0.0, -2.97, -2.96], ["S", -2.96, 0.0, -2.97], ["S", 0.02, -2.96, 2.97], ["S", 0.0, 2.98, -2.96], ["S", 2.97, -2.96, 0.01], ["S", 2.97, 0.01, -2.97], ["S", 0.02, 2.98, 2.97]]}}}, "notes": {"on all the methods": ["Charges from +1 to −1 were calculated, in a supercell of 54 atoms whose images lie 12.6 Å apart. There, at one mean-value k-point, away from Γ, VASP relaxed 13 defect structures with PBEsol, and then, with r²SCAN+rVV10, the best at each charge that the defect held. A relaxation stops, often at its first step in the second functional, once it is predicted to gain under 4 meV more in the first or 8 meV in the second (16 after its first step), and that gain is counted. One that runs out of steps may have up to 50 meV left. The size correction (after Kumagai and Oba) uses a static permittivity of over 200. Of the structures in PBEsol, 4 began from random distortions, at a charge of +1. Where PBEsol left other forms near the best there, the lowest few were relaxed in r²SCAN+rVV10 too. That stage found no clearly lower state that is counted.", "At a charge of −1 the extra electrons spread widely from each of the search's usual starting structures that settled in PBEsol, whose conduction band lies too low. So three distorted starting structures were relaxed again at a k-point where that band lies 1.00 eV higher. None gave a settled structure with those electrons localised in the gap. A DX centre isn't ruled out.", "Only the nearest neighbours are listed, so longer bonds may be left out.", "Every value leaves out spin–orbit coupling, which in r²SCAN+rVV10 narrows the host's gap by 0.48 eV (82%).", "The host was relaxed with its symmetry kept. On a coarser k-mesh that both codes took, VASP's gap with the supercell's PAW files differs from our DFT code's in HSE06 by +0.011 eV (+1.4%), and in DD-RSH-CAM by +0.051 eV (+8.7%). The conduction-band bottom is set by our DFT code's gap, so depths below it from VASP's cells would change by as much against VASP's own.", "DD-RSH-CAM's share of exact exchange comes from the electronic permittivity in r²SCAN, and wasn't made self-consistent. Fitted to the screening in the random-phase approximation on r²SCAN's bands, its inverse range is 1.22 Å⁻¹.", "Spin–orbit coupling closes the host's gap in r²SCAN, or nearly does, and may invert its bands, so that gap's change may understate how far the edges move.", "The search can still miss a lower structure. In 91 settled defects of a random sample, twelve further random starting structures at each charge that they held lowered the least energy at some Fermi level by over 0.1 eV in 11, in r²SCAN's first supercell. The median of those falls was 0.4 eV (17% of the gap), and the largest 1.9 eV. Counting unstable charges too, 27 of 424 states fell by over 0.1 eV. This record's values include no such further random structures.", "To scale any error here, 0.1 eV is 12% of this crystal's gap in HSE06. The tests and other runs of ours that the methods' notes cite mostly used earlier builds of the programs."], "on r²SCAN+rVV10": ["Aligned by the mean electrostatic potential, HSE06's valence-band top lies 0.15 eV below r²SCAN+rVV10's, and its conduction-band bottom 0.06 eV above r²SCAN+rVV10's, whose gap is 0.60 eV with the supercell's settings. Unless it is said below, a deep level stays put while those edges move, so its depth changes by that edge's shift.", "With r²SCAN+rVV10, VASP also relaxed the states that are stable or nearly so in a larger supercell, of 128 atoms whose images lie 16.8 Å apart, and corrected them likewise. That changed their energies by +0.01 eV at +1. In that cell they and the perfect crystal were last relaxed with four k-points in place of one, which by itself changed their energies by up to 0.01 eV. The results include those changes, while the structures are the first cell's. Any other charge takes the change of the nearest one that was repeated. Counting from the valence-band top, the first cell alone gave (+1/0) shallow, under 0.01 eV from the conduction-band bottom by a hydrogen-like model.", "The level (+1/0) is shallow: no deeper state of its electron was found by a search that began in PBEsol, and a hydrogen-like model with a calculated band mass of 0.19 free-electron masses binds it by under 0.01 eV.", "At a charge of +1, it has 6 Pb at 3.11 Å, where S had 6 Pb at 2.97 Å.", "Cl₂ is taken as no richer than at 1000 K and 1 bar, and all else is at 0 K. With the Fermi level less than 0.41 eV above the valence-band top its energy is below zero, so it would form until it had pushed the Fermi level back.", "The chemical potentials rest on energies at 0 K in r²SCAN+rVV10, by our DFT code, of the elements, the host and any competing phases, each relaxed within its symmetry and searched for lower magnetic states in small cells. Those phases were picked from lists of known and predicted crystals by earlier calculations and learned potentials' estimates, so one may have been missed. Unmeasured cells that seem to be only the host with a little of the guest weren't counted."], "on HSE06": ["Our DFT code then relaxed the perfect cell and two of the defect's structures in HSE06, on the same lattice but without dispersion forces. The perfect cell's atoms hardly moved. The valence-band top is the perfect cell's highest level, moved by HSE06's step from its k-point to the true top, and the gap of 0.8 eV is HSE06's by our DFT code.", "At each structure's end our DFT code searched for a lower electronic state, with the net spin free. The atoms were held in that search, so it can miss a state that is lower only once they have moved. For the states that count it found none more than 0.03 eV lower.", "With r²SCAN+rVV10, VASP also relaxed the states that are stable or nearly so in a larger supercell, of 128 atoms whose images lie 16.8 Å apart, and corrected them likewise. That changed their energies by +0.01 eV at +1. In that cell they and the perfect crystal were last relaxed with four k-points in place of one, which by itself changed their energies by up to 0.01 eV. HSE06 wasn't run in that cell, and its energies at those charges are given the same changes. Any other charge takes the change of the nearest one that was repeated.", "As the Fermi level rises through the gap, the defect's charge goes from +1 to 0. (+1/0) is shallow: no deeper state of its electron was found, and a hydrogen-like model with a calculated band mass of 0.19 free-electron masses binds it by under 0.01 eV. No negative state was found to be stable in the gap.", "Counting from the valence-band top, the study from r²SCAN+rVV10's energies, in the same gap, has (+1/0) shallow, under 0.01 eV from the conduction-band bottom by a hydrogen-like model.", "At a charge of +1, it has 6 Pb at 3.13 Å, where S had 6 Pb at 2.97 Å.", "In HSE06 some of the charge is in a band at a charge of 0, so that state is left out.", "The defect's own relaxation in HSE06 gained 0.01 eV at +1.", "These further numbers aren't settled. A state at a charge of 0 isn't counted, since some of the charge is in a band. If it is counted, then by HSE06's own states, at +1 and 0, (+1/0) lies 0.20 eV inside the conduction band. The energy of so spread an electron depends on the cell. At its one k-point, the perfect crystal's lowest empty level lies 0.35 eV above the conduction-band bottom, and the electron gains up to 0.09 eV by exchange with itself.", "A shallow level's depth isn't the hybrid's own, since the model takes the mass and permittivity that the study in r²SCAN used."], "on DD-RSH-CAM": ["Our DFT code then relaxed the perfect cell and two of the defect's structures in DD-RSH-CAM, on the same lattice but without dispersion forces. The perfect cell's atoms hardly moved. The valence-band top is the perfect cell's highest level, moved by DD-RSH-CAM's step from its k-point to the true top, and the gap of 0.6 eV is DD-RSH-CAM's by our DFT code. DD-RSH-CAM's share of exact exchange falls from 100% at short range to 7% at long range, which is the inverse of the crystal's electronic permittivity, and is half way between at 0.4 Å.", "At each structure's end our DFT code searched for a lower electronic state, with the net spin free. The atoms were held in that search, so it can miss a state that is lower only once they have moved. For the states that count it found none more than 0.03 eV lower.", "With r²SCAN+rVV10, VASP also relaxed the states that are stable or nearly so in a larger supercell, of 128 atoms whose images lie 16.8 Å apart, and corrected them likewise. That changed their energies by +0.01 eV at +1. In that cell they and the perfect crystal were last relaxed with four k-points in place of one, which by itself changed their energies by up to 0.01 eV. DD-RSH-CAM wasn't run in that cell, and its energies at those charges are given the same changes. Any other charge takes the change of the nearest one that was repeated.", "As the Fermi level rises through the gap, the defect's charge goes from +1 to 0. (+1/0) is shallow: no deeper state of its electron was found, and a hydrogen-like model with a calculated band mass of 0.19 free-electron masses binds it by under 0.01 eV. No negative state was found to be stable in the gap.", "Counting from the valence-band top, the study from r²SCAN+rVV10's energies, in HSE06's gap of 0.8 eV, has (+1/0) shallow, under 0.01 eV from the conduction-band bottom by a hydrogen-like model.", "At a charge of +1, it has 6 Pb at 3.12 Å, where S had 6 Pb at 2.97 Å.", "In DD-RSH-CAM some of the charge is in a band at a charge of 0, so that state is left out.", "The defect's own relaxation in DD-RSH-CAM gained 0.01 eV at +1.", "These further numbers aren't settled. A state at a charge of 0 isn't counted, since some of the charge is in a band. If it is counted, then by DD-RSH-CAM's own states, at +1 and 0, (+1/0) lies 0.19 eV inside the conduction band. The energy of so spread an electron depends on the cell. At its one k-point, the perfect crystal's lowest empty level lies 0.37 eV above the conduction-band bottom, and the electron gains up to 0.12 eV by exchange with itself.", "A shallow level's depth isn't the hybrid's own, since the model takes the mass and permittivity that the study in r²SCAN used."]}, "run_times": ["HSE06 single point, with a search for lower states, in our DFT code (54 atoms): 231 s on 8 vCPUs (AMD EPYC).", "HSE06 relaxation, with a search for lower states, in our DFT code, 3 runs (54 atoms): 129 to 638 s each on 8 vCPUs (AMD EPYC).", "HSE06 band edges of the host in our DFT code (2 atoms): 14 s on 16 vCPUs (Intel Xeon).", "DD-RSH-CAM single point, with a search for lower states, in our DFT code (54 atoms): 337 s on 8 vCPUs (Intel Xeon).", "DD-RSH-CAM relaxation, with a search for lower states, in our DFT code, 3 runs (54 atoms): 264 to 2,967 s each on 8 vCPUs (AMD EPYC, Intel Xeon).", "DD-RSH-CAM band edges of the host in our DFT code (2 atoms): 18 s on 16 vCPUs (Intel Xeon).", "HSE06 single point of a reference in our DFT code, 2 runs (2 to 32 atoms): 5 to 67 s each on 8 vCPUs (AMD EPYC).", "r²SCAN+rVV10 single point, with a search for lower states, in our DFT code, 2 runs (54 atoms): 48 to 108 s each on 8 vCPUs (AMD EPYC, Intel Xeon).", "r²SCAN+rVV10 single point of a reference in our DFT code, 2 runs (2 to 32 atoms): 5 to 8 s each on 8 vCPUs (Intel Xeon)."]}